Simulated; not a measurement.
{"film": "amorphous In–Ga–Zn oxide (In:Ga:Zn = 3:1:1)", "defect": "one added O", "series": "Added O atoms in amorphous In–Ga–Zn oxide (In:Ga:Zn = 3:1:1), from site to site", "method": "Plane-wave PAW DFT in our DFT code, at the one k-point (¼, ¼, ¼) and at the film's own fixed lattice. r²SCAN found the structures, with the middle of a smooth cutoff at 330 eV in the searches and then at 540 eV. HSE06, DD-PBE0 and HISS are single points at those structures, at 510 eV. DD-PBE0 has 1/ε∞ = 0.26 of exact exchange, by the film's calculated ε∞, and HISS is a double range-separated hybrid. An even number of electrons was relaxed without spin, and then tested for a lower magnetic state in r²SCAN, but in the hybrids only at a peroxide's saddles with a narrow gap. \"HSE06, relaxed\" is no single point, but has each structure converged again in HSE06. At each charge DFT relaxed starting structures about the site. Where a first round of those gave a form of the wanted sort, with an even number of electrons, a learned potential proposed more. The lowest form of that sort was taken, which needn't be the lowest in the cell. Where hops were searched, it then settled, step by step, into any lower minimum that it reaches with its charge kept, either over less than 0.2 eV or, if that minimum is no hop away, by a way no higher than its lowest hop. The film wasn't annealed about it. At −2 the added O is an oxide ion like the rest, and is taken to be the one that is left over when all O are matched to the perfect film's sites by the least movement. At 0 two O are bonded, as a peroxide. The first starts lay within about 3.5 Å of the chosen O, and were followed wherever they relaxed to. The charge −1, which has one hole within 4.2 Å of the added O, was searched from their forms. A single hole counts as trapped if two atoms have at least 0.45 of its spin in r²SCAN, by Hirshfeld's moments. r²SCAN tends to spread a hole, and to distort the film too little about it. It may find none where a hybrid would, and the hybrids' single points may bind one too weakly. That, or a missed form, would make the correlation energy U too low. So a hole was also relaxed in HSE06 directly, with the metals pushed back from one O near the defect, and the spin set there. It began from r²SCAN's lowest minimum, or from the form with no hole, and r²SCAN's starts may include its result. In \"HSE06, relaxed\", levels and comparisons between sites take the lower of the two forms, unless that hole went over 4.2 Å away. Where it's over 0.1 eV the lower, those comparisons leave out the other methods' values that involve this charge, as a film's means always do. They leave out those values in every method where HSE06's hole didn't stay at the defect, and r²SCAN's lies over 0.2 eV above one that spread or went elsewhere. A formation energy has the Fermi level at the same method's conduction edge, counts O from ½O₂ at rest, and has Kumagai and Oba's correction for a charge's images. A level (q/q′) is the Fermi level at which those charges' lowest forms tie. Unless they say otherwise, levels are counted from the same method's conduction edge in the perfect cell, with its atoms at rest, so a positive one is in the band. The valence edge is that cell's highest filled level, and a level under it means that the holes would rather be in the band. Two charges' forms may lie at different places, and what is calculated from both then includes the energy of that move. The edges are from a 2×2×2 mesh through Γ. Electrons that spread over more than a quarter of the atoms are the band's, and give no value. Atoms' charges and spins, lengths and harmonic wavenumbers are r²SCAN's, the last with all but the defect's own atoms held. A free energy adds the ideal gases, those atoms' modes and an O₂'s spin states, less the chosen O's three modes for each O of the film that those atoms include or replace, and no other change in the film's vibrations or edges. To see whether the glass itself had relaxed, each of r²SCAN's forms was undone and relaxed, which can miss a gain. A form one hop away wasn't, and may include one. It's the end of a hop that was recorded, and others may end lower. In, Ga and Zn count as bonded to O, F or N within 2.65, 2.35 and 2.5 Å, and to Cl within 0.35 more. Two anions are bonded within 2.1 Å, or 2.3 with Cl. A metal's count of O leaves out an added O₂. Its bond to O is broken or made if it passes that length by 0.15 Å on both sides. Coordinates are in Å from the middle of the defect's anions, or from the O that has most of a lone hole, as are a form's distances to the chosen site and to other forms. The film's change leaves out any atom that is added or taken out, with its bonds.", "film's_making": "The film is modelled by 8 cubic, periodic and stoichiometric cells of 168 atoms, with no surface and no hydrogen of their own. A learned potential cooled each from a melt, at 10 K/ps from 1,900 to 700 K, at no pressure. r²SCAN relaxed the cells to zero pressure, though a cube keeps a shear stress of about 1 GPa, and aged them: it put a vacancy (neutral, and +2) or a proton at each O, or a hydride beside each metal atom, relaxed, undid that and relaxed again, and kept any form that was over 0.04 eV lower with no O–O or metal–metal bond. A wider search can still find lower ones. A sputtered or ALD film isn't made so, and its structure may differ.", "known_errors": "At 30 sites of ten such defects in three compositions, r²SCAN's search was repeated with up to twice the starts and other random shakes. Of their 55 forms, 51 kept their energy within 0.05 eV. The other four differed by 0.3 to 0.5 eV (20 to 35% of r²SCAN's mean gap), two each way, so a search can miss a lower form. In cells four times as large, relaxed again in r²SCAN at the lower cutoff and with no new search, 55 formation energies moved by 0.13 eV, and 39 levels by 0.12 (root mean squares; both about 9% of that gap). Those of charged added O, of two holes and of two trapped electrons moved by up to 0.5. At the same structures, 16 r²SCAN levels differed in VASP by 0.04 eV, and 47 formation energies by 0.08 (root mean squares; 3 and 6% of that gap). From each method's conduction edge, 27 two-electron levels of added O, and of N, F or Cl in an O's place, lay on average 0.60 eV higher in r²SCAN than in the RPA with G₀W₀'s edge, and 0.42 higher in HSE06 (20 and 14% of G₀W₀'s gap). DD-PBE0's and HISS's differed from the RPA's by 2 and 4% of it (root mean squares).", "lab_check": "No energy or level of this defect in an amorphous film was compared with a measurement, so those and their trends with composition are unchecked. We found no sound measured energy of a peroxide of In, Ga or Zn. In crystals, the enthalpies of making Li₂O₂, SrO₂ and BaO₂ from their metals' oxides and O₂ were compared with measured ones, at 298 K and with r²SCAN's harmonic modes. HSE06's were too high by 0.29 eV for each added O (a root mean square; 49% of their size), which misses our bar of 0.2 eV, DD-PBE0's by 49%, HISS's by 41% and r²SCAN's by 27%. HSE06's changes between metals were off by 17% of the measured changes, within our bar of 50%. HSE06's gap of amorphous InGaZnO₄ is 21% under measured ones, and DD-PBE0's and HISS's are 8 to 9% over.", "cell": {"atoms": "In42 Ga14 Zn14 O98", "side_Å": 12.97, "film's_density_g/cm³": 6.27}, "site": "cell 8, site 108, an O that was chosen at random, apart from its cell's others", "cell's_gap_eV": {"r²SCAN": 0.95, "HSE06": 2.0, "DD-PBE0": 2.79, "HISS": 2.9, "HSE06, relaxed": 2.06}, "calculated_static_permittivity_in_the_correction": 13.9, "charges": [{"charge": "0", "starting_structures": "39", "it_is": "a peroxide ion", "bonds": ["O–O at 1.480 Å"], "its_anions": [{"atom": "O", "its_metals_(and_how_many_O_each_has)": "Ga at 1.97 Å (5 O), In at 2.19 Å (5 O)", "Bader_charge_e": -0.7}, {"atom": "O", "its_metals_(and_how_many_O_each_has)": "Zn at 2.01 Å (4 O), In at 2.20 Å (6 O)", "Bader_charge_e": -0.7}], "from_the_chosen_site_Å": 3.27, "film's_change": {"furthest_move": "O by 0.72 Å", "move_over_0.5_Å": "1 O and 1 Zn", "bonds_broken": "1 In–O", "bonds_made": "1 Zn–O"}, "atoms_within_3.5_Å_xyz": "O 0.50 0.46 0.30; O -0.50 -0.46 -0.30; Zn -2.09 0.65 0.24; Ga 1.10 -0.44 1.94; In 2.08 0.64 -1.20; In 0.31 -2.50 -0.27; O 1.91 -1.84 0.89; O -1.73 2.17 -0.95; O 1.76 -1.23 -2.08; O -0.47 -1.36 2.63; O 0.90 1.31 2.65; O 0.90 2.16 -2.04; Zn -0.86 1.56 -2.65; O -2.65 0.43 2.04; O -1.63 -0.15 -2.96; O -0.98 -2.59 -1.99", "its_own_atoms'_wavenumbers_cm⁻¹": [886, 497, 462, 350, 260, 215], "formation_energy_eV": {"r²SCAN": 0.77, "HSE06": 0.89, "DD-PBE0": 0.88, "HISS": 0.76, "HSE06, relaxed": 0.89}, "to_add_for_a_free_energy_eV": {"against": "0.2 bar of O₂"}}, {"charge": "−1", "starting_structures": "9, of which 8 trapped their charge on other atoms", "its_anions": [{"atom": "O", "its_metals_(and_how_many_O_each_has)": "Zn at 1.94 Å (4 O), In at 2.14 Å (6 O), In at 2.18 Å (7 O)", "Bader_charge_e": -0.96, "spin": 0.52}], "atoms_with_at_least_0.1_of_the_hole's_spin": [{"atom": "O", "its_metals_(and_how_many_O_each_has)": "Zn at 1.94 Å (4 O), In at 2.14 Å (6 O), In at 2.18 Å (7 O)", "Bader_charge_e": -0.96, "spin": 0.52, "is_the_defect's_own_atom": true}, {"atom": "O", "its_metals_(and_how_many_O_each_has)": "In at 2.08 Å (5 O), In at 2.14 Å (6 O), In at 2.19 Å (6 O)", "Bader_charge_e": -1.08, "spin": 0.33, "from_the_first_Å": 2.22, "is_the_defect's_own_atom": false}, {"atom": "O", "its_metals_(and_how_many_O_each_has)": "Ga at 1.89 Å (5 O), Zn at 2.02 Å (4 O), In at 2.09 Å (5 O), In at 2.63 Å (7 O)", "Bader_charge_e": -1.25, "spin": 0.1, "from_the_first_Å": 2.44, "is_the_defect's_own_atom": false}], "from_the_chosen_site_Å": 3.06, "film's_change": {"furthest_move": "O by 0.64 Å", "move_over_0.5_Å": "1 O"}, "atoms_within_3.5_Å_xyz": "O 0.00 0.00 0.00; Zn 0.09 1.88 0.44; In -1.26 -0.37 -1.70; In 1.77 -1.22 -0.35; O -2.06 -0.75 0.31; O 2.03 1.34 0.19; O 0.52 -1.46 -2.14; In -1.42 -0.42 2.32; O -1.06 1.62 2.02; O 1.07 -0.24 2.63; O 0.76 -2.66 0.85; O -0.03 1.07 -2.92; Ga 2.63 0.69 1.86; O -0.07 3.28 -0.91; O -2.64 2.19 -0.32", "formation_energy_eV": {"r²SCAN": 0.93, "HSE06": 1.22, "DD-PBE0": 0.87, "HISS": 0.83, "HSE06, relaxed": 1.16}, "of_which_the_images'_correction_in_r²SCAN_eV": 0.11, "the_hole_as_it_relaxed_in_HSE06_directly,_with_that_method's_lengths_and_spins": {"its_anions": [{"atom": "O", "its_metals_(and_how_many_O_each_has)": "Ga at 1.96 Å (6 O), In at 2.23 Å (6 O), In at 2.37 Å (5 O)", "spin": 0.57}], "atoms_with_at_least_0.1_of_the_hole's_spin": [{"atom": "O", "its_metals_(and_how_many_O_each_has)": "Ga at 1.96 Å (6 O), In at 2.23 Å (6 O), In at 2.37 Å (5 O)", "spin": 0.57, "is_the_defect's_own_atom": true}, {"atom": "O", "its_metals_(and_how_many_O_each_has)": "Ga at 1.95 Å (6 O), Zn at 1.96 Å (4 O), In at 2.09 Å (5 O)", "spin": 0.31, "from_the_first_Å": 2.24, "is_the_defect's_own_atom": false}], "from_the_chosen_site_Å": 5.2, "from_the_other_charges'_forms_Å": {"0": 6.3, "−2": 0.1}, "film's_change": {"furthest_move": "O by 0.97 Å", "move_over_0.5_Å": "3 O and 1 In", "bonds_broken": "2 In–O", "bonds_made": "2 In–O and 1 Ga–O"}, "formation_energy_eV": {"HSE06, relaxed": 1.26}}}, {"charge": "−2", "starting_structures": "39", "it_is": "an oxide ion", "its_anions": [{"atom": "O", "its_metals_(and_how_many_O_each_has)": "Ga at 1.92 Å (6 O), In at 2.16 Å (6 O), In at 2.23 Å (6 O)", "Bader_charge_e": -1.3}], "from_the_chosen_site_Å": 5.27, "film's_change": {"furthest_move": "O by 1.04 Å", "move_over_0.5_Å": "3 O", "bonds_broken": "1 In–O", "bonds_made": "2 In–O, 1 Ga–O and 1 Zn–O"}, "atoms_within_3.5_Å_xyz": "O 0.00 0.00 0.00; Ga 1.37 1.31 0.31; In 0.43 -0.99 -1.87; In -0.32 -1.83 1.24; O 2.53 0.02 -0.61; O -0.78 -2.40 -0.73; O -0.17 2.50 0.83; In -1.56 1.21 1.80; O 1.92 0.54 2.07; O -2.89 0.50 0.29; O -0.92 -0.56 2.83; In -2.80 -1.36 -1.00; O 1.71 -2.44 1.39; O -2.34 0.24 -2.36; O 1.41 2.66 -1.48", "its_own_atoms'_wavenumbers_cm⁻¹": [552, 397, 324], "formation_energy_eV": {"r²SCAN": 0.1, "HSE06": 0.14, "DD-PBE0": -0.54, "HISS": -0.61, "HSE06, relaxed": 0.05}, "of_which_the_images'_correction_in_r²SCAN_eV": 0.39, "to_add_for_a_free_energy_eV": {"against": "0.2 bar of O₂", "100 °C": 0.38}}], "between_the_charges'_forms_in_r²SCAN_Å": {"0 and −1": 1.9, "0 and −2": 6.3, "−1 and −2": 6.6}, "levels_from_the_conduction_edge_eV": {"(0/−2)": {"r²SCAN": -0.33, "HSE06": -0.38, "DD-PBE0": -0.71, "HISS": -0.69, "HSE06, relaxed": -0.42}, "(0/−1)": {"r²SCAN": 0.17, "HSE06": 0.33, "DD-PBE0": -0.01, "HISS": 0.07, "HSE06, relaxed": 0.27}, "(−1/−2)": {"r²SCAN": -0.83, "HSE06": -1.08, "DD-PBE0": -1.42, "HISS": -1.44, "HSE06, relaxed": -1.11}}, "those_levels_over_the_valence_edge_eV": {"(0/−2)": {"r²SCAN": 0.62, "HSE06": 1.62, "DD-PBE0": 2.08, "HISS": 2.21, "HSE06, relaxed": 1.64}, "(0/−1)": {"r²SCAN": 1.11, "HSE06": 2.32, "DD-PBE0": 2.78, "HISS": 2.97, "HSE06, relaxed": 2.34}, "(−1/−2)": {"r²SCAN": 0.12, "HSE06": 0.92, "DD-PBE0": 1.37, "HISS": 1.46, "HSE06, relaxed": 0.95}}, "correlation_energy_U,_the_second_electron's_level_less_the_first's_eV": {"r²SCAN": -1.0, "HSE06": -1.4, "DD-PBE0": -1.41, "HISS": -1.51, "HSE06, relaxed": -1.39}, "stablest_of_these_charges_at_the_conduction_edge,_before_any_hop": {"r²SCAN": "−2", "HSE06": "−2", "DD-PBE0": "−2", "HISS": "−2", "HSE06, relaxed": "−2"}, "those_methods_agree_on_it": true, "notes": ["At charge −1, r²SCAN's search also reached a form that is 0.27 eV lower, but isn't counted, as it traps its charge on other atoms."], "note_on_the_runs": "A run of rough relaxations has up to four, with the time of all and the steps of the longest.", "run_times": ["rough r²SCAN relaxations of a search, in our DFT code, 33 runs (168 to 169 atoms): 130 to 1,632 s each on 4 vCPUs (AMD EPYC, Intel Xeon).", "relaxations with a learned potential, and not DFT, 2 runs (169 atoms): 5 to 6 s each on one shared H100.", "r²SCAN relaxation and single point, in our DFT code, 4 runs (168 to 169 atoms): 195 to 304 s each on 8 vCPUs (AMD EPYC, Intel Xeon).", "single points in HSE06, DD-PBE0, HISS, with the search for lower states, in our DFT code, 3 runs (169 atoms): 40 to 127 s each on one H100.", "HSE06 relaxation and single point, in our DFT code, 4 runs (169 atoms): 22 to 87 s each on one H100.", "r²SCAN force constants by finite differences, in our DFT code, 3 runs (168 to 169 atoms): 164 to 1,711 s each on 8 vCPUs (AMD EPYC, Intel Xeon).", "the molecule O₂ in each method, in our DFT code (2 atoms): 46 s on one H200.", "rough r²SCAN relaxations of a search, in our DFT code (168 atoms): 62 s on 8 vCPUs (AMD EPYC).", "single points in HSE06, DD-PBE0, HISS, with the search for lower states, in our DFT code (168 atoms): 39 s on one H200.", "HSE06 relaxation and single point, in our DFT code (168 atoms): 23 s on one H200.", "single points in r²SCAN, HSE06, DD-PBE0, HISS, with the search for lower states, in our DFT code (168 atoms): 119 s on one H200.", "single points in HSE06, with the search for lower states, in our DFT code (168 atoms): 42 s on one H200."]}